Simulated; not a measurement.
{"formula": "RbNaPH", "space_group": "P3m1", "property": "spin–orbit splittings at the band edges", "method": {"name": "r²SCAN with spin–orbit coupling", "program": "our DFT code", "known_error": "In our tests on 11 semiconductors with no atom heavier than tellurium, r²SCAN's split-off energies were typically 5% under the measured ones (in Carrier and Wei, arXiv:cond-mat/0403409), while its gaps are usually too narrow, and its spin splittings have had only one test against measurement (Sakano et al., arXiv:1205.3005)."}, "notes": ["The bands, and so the gap, were made self-consistent with spin–orbit coupling, with no atom moved.", "The remaining notes are on the crystal's structure and ground state.", "The gap in r²SCAN+rVV10 is typically 20 to 30% too narrow, by our tests."], "structure": {"cell": {"a": 5.013, "c": 4.475}, "sites": [["Rb", "1a", 0, 0, 0], ["Na", "1b", "1/3", "2/3", 0.4917], ["P", "1c", "2/3", "1/3", 0.4973], ["H", "1c", "2/3", "1/3", 0.8197]], "relaxed_in": "r²SCAN+rVV10", "starting_structure": "a calculated one from the Alexandria database"}, "values": {"r²SCAN_gap_without_the_coupling_eV": 1.56, "r²SCAN_gap_with_the_coupling_eV": 1.55, "valence_top_at": "A", "conduction_bottom_at": "Γ", "valence_spin_splitting_meV": 0, "valence_spin_splitting_coefficient_α_eV_Å": "under 0.05", "conduction_spin_splitting_meV": 0, "conduction_spin_splitting_coefficient_α_eV_Å": "under 0.05"}, "ground_state": {"method": "r²SCAN+rVV10", "program": "our DFT code", "energy_above_hull_meV_per_atom": 6, "magnetic_order": "none"}, "repeats": [{"of": "a study of the band edges with spin–orbit coupling", "report": ["VASP calculated the crystal again in r²SCAN with spin–orbit coupling, self-consistently and with no atom moved. VASP's levels were taken at the k-points of our DFT code's edges. The bands without the coupling are our DFT code's, and so is the finding of which levels have opposed spins.", "Band gap with the coupling: 1.55 eV, indirect, from A to Γ.", "Without the coupling, neither edge is a threefold level that lies clear of the other bands, so no split-off energy is given.", "Spins at the valence edge: the band's two branches lie within 1 meV of each other. Near A they have no splitting that is linear in k, or one with a coefficient under 0.05 eV Å. The fit gives about 0.012, which is too small for this tool to resolve.", "Spins at the conduction edge: the band's two branches lie within 1 meV of each other. Near Γ they have no splitting that is linear in k, or one with a coefficient under 0.05 eV Å. The fit gives about 0.011, which is too small for this tool to resolve."]}], "notes_on_the_results": {"notes": ["Without the coupling, neither edge is a threefold level that lies clear of the other bands, so no split-off energy is given.", "Spins at the valence edge: the band's two branches lie within 1 meV of each other. Near A they have no splitting that is linear in k, or one with a coefficient under 0.05 eV Å.", "Spins at the conduction edge: the band's two branches lie within 1 meV of each other. Near Γ they have no splitting that is linear in k, or one with a coefficient under 0.05 eV Å. The fit gives about 0.014, which is too small to be resolved here."]}, "run_times": {"this_property": ["Our DFT code, r²SCAN single point, 2 runs (4 atoms): 4 s (5×5×5 k-mesh) and 5 s (486 k-points) on 4 vCPUs (AMD EPYC).", "Our DFT code, r²SCAN single point with band energies, 3 runs (4 atoms, 5×5×5 k-mesh): from 3 s (bands at 17 k-points) to 6 s (bands at 93 k-points) on 4 vCPUs (AMD EPYC), summing to 12 s.", "Our DFT code, r²SCAN+SOC single point with band energies (4 atoms, 5×5×5 k-mesh, with a search for the band edges over many further k-points): 5 s on 16 vCPUs (Intel Xeon).", "Together these used 2.7 vCPU-minutes."]}}